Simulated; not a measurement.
{"formula": "VW6Mo", "space_group": "P4/mmm", "property": "orbital make-up of the electronic states", "method": {"name": "r²SCAN, with Löwdin's projections of the states", "program": "our DFT code", "known_error": "In our tests on 61 crystals, our DFT code and VASP agreed within 0.05 eV on a centre and 1 point on a share nine times in ten, but another choice of orbitals often changes a share by 10 to 60% of itself, and typically moves a centre by 0.1 eV, or by 0.3 for an early metal's d and 0.7 for a metal's p."}, "notes": ["Our DFT code projects the states on free atoms' orbitals, made orthogonal by Löwdin's method, and our own script averages over energy, so counts and shares are approximate.", "A shell's centre is the mean energy of the middle 80% of its filled states, over all its element's atoms, and its marks are the means around their 10% and 90% points. Its count includes its share of the bonds, so a formally empty shell has one too.", "Energies are from the Fermi level, and states are counted down to −17 eV. A shell may have gaps between its marks, so its centre is a mean and needn't be a level. Weight in a distant band can pull a mark far out, and the centre too.", "Densities of states are of both spins, and are converged to about 5%, except beside narrow peaks and in dips. Those at the Fermi level are averaged over about 0.1 eV, so beside a steep edge they take in its tail.", "The rest of the states lies in shells that aren't named, such as most elements' outer s, or in no orbital, as between the atoms. Most metals' empty p shells aren't projected on, so their neighbours' counts and shares take in part of that weight.", "These states are calculated without spin–orbit coupling, which would split W 5d."], "structure": {"cell": {"a": 4.446, "c": 6.287}, "sites": [["V", "1a", 0, 0, 0], ["W", "1b", 0, 0, 0.5], ["W", "1c", 0.5, 0.5, 0], ["W", "4i", 0, 0.5, 0.2477], ["Mo", "1d", 0.5, 0.5, 0.5]], "relaxed_in": "r²SCAN", "starting_structure": "a calculated one from the Open Quantum Materials Database"}, "values": {"filled_shells": {"V 3d": {"electrons_per_atom": 3.9, "centre_eV": -1.98, "lower_mark_eV": -4.4, "upper_mark_eV": -0.7}, "W 5d": {"electrons_per_atom": 4.9, "centre_eV": -2.97, "lower_mark_eV": -5.1, "upper_mark_eV": -1.2}, "Mo 4d": {"electrons_per_atom": 5.2, "centre_eV": -3.05, "lower_mark_eV": -5.3, "upper_mark_eV": -1.2}}, "states_at_the_fermi_level_per_eV_per_atom": 0.37, "mean_states_per_eV_per_atom_in_ranges_from_the_fermi_level": {"−1.5 to 0 eV": 0.71, "−0.3 to 0 eV": 0.36, "0 to 0.3 eV": 0.4, "0 to 1.5 eV": 0.64}, "shares_at_the_fermi_level_percent": {"W 5d": 55, "V 3d": 18, "Mo 4d": 10, "the rest": 16}, "states_at_the_fermi_level_per_eV_per_atom_of_its_element": {"V 3d": 0.54, "W 5d": 0.28, "Mo 4d": 0.31}}, "ground_state": {"method": "r²SCAN", "program": "our DFT code", "energy_above_hull_meV_per_atom": 1, "magnetic_order": "none"}, "notes_on_the_results": {"notes": ["Within 1.5 eV of the Fermi level the density of states, per eV and atom and averaged over about 0.1 eV, is highest (1.40) at the lower end of that range. Within 1.5 eV of the Fermi level it is lowest (0.35) at −0.25 eV."]}, "run_times": {"this_property": ["Our DFT code, r²SCAN single point with density of states (8 atoms, 384 k-points, 2,475-point k-mesh for the density of states): 15 s on 16 vCPUs (AMD EPYC)."]}}